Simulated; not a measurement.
{"material": "amorphous Ge₀.₉Zr₀.₁O₂ on 4H-SiC", "family": "amorphous insulators on GaN and silicon carbide", "design": {"channel": "4H-SiC", "host": "Ge", "guest": "Zr", "share": 0.1, "nitrogen": 0}, "what": "one periodic stack of amorphous Ge₀.₉Zr₀.₁O₂ and 4H-SiC(0001), with two interfaces", "formula": "Zr3C120Ge32H24O82Si120", "method": "Quenched from the melt with the learned potential PET-MAD, and partly relaxed in r²SCAN with the channel's inner planes held. The barriers use this stack's line-up, HSE06 edges for the channel, and dielectric-dependent PBE0 edges for the vibrating glass. The channel is two mirrored halves, whose backs are capped with hydrogen and face each other across a gap.", "check_against_measurements": {"summary": "Barriers for holes were compared with 18 photoemission values from three groups, mostly of simple oxides on GaN. A change of insulator within one group's values was 0.63 eV off, against 1.03 eV for predicting no change, but among the metal oxides alone it was hardly better than predicting no change. Barriers for electrons failed the same check (1.6 eV off, no better than no change), and oxynitrides, the interface's own dipole and the other properties are unchecked.", "properties": {"barrier for holes": {"bar": "missed, with an error in a change of 0.63 eV, where 0.5 was allowed and predicting no change gives 1.03", "least_change_taken_as_resolved": "0.65 eV"}}, "failed": {"barrier for electrons": "an error in a change of 1.63 eV, against a bar of 0.50 and 1.60 for predicting no change"}}, "known_limit": "Against 12 measured cases on GaN and SiC, ten of this method's conduction edges were within about 0.8 eV, as often high as low. MgO's was about 3 eV too low, and that of an oxide of Al and Ti 1.5 eV too high. So a change in the barrier for electrons between insulators was no better than predicting none.", "caveats": ["By our own rule, a cell is partly crystallised if its cations' strongest Bragg peak is over half a perfect crystal's. Glassy ones have 0.15 to 0.4 of it, and some lie between.", "The hybrid's gaps of these glasses can miss those of real films by about 2 eV either way. Silica's is 9.9 eV against a measured 8.9 (Afanas'ev and Stesmans, 2000), and MgO's barriers on GaN are 2.3 eV for holes and 0.1 for electrons, against a measured 1.2 and 2.8 (Supardan and colleagues, 2019)."], "quench_ps": 13.8, "partly_crystallised": false, "strongest_bragg_peak_of_the_cations": 0.261, "barriers_ev": {"electrons": 0.27, "holes": 3.117}, "r2scan_gap_at_one_k_point_ev": 1.81, "largest_force_left_ev_angstrom": 0.101, "structure_from_learned_potential": {"lattice_angstrom": [[9.228, 5.328, 0.0], [-9.228, 5.328, 0.0], [0.0, 0.0, 46.721]], "sites_fractional": [["Si", 0.0003, 0.5047, 0.5879], ["Si", 0.1667, 0.8353, 0.586], ["Si", 0.993, 0.0004, 0.588], ["Si", 0.1629, 0.3351, 0.5879], ["Si", 0.3393, 0.6724, 0.5884], ["Si", 0.3302, 0.1643, 0.5864], ["Si", 0.4969, 0.4935, 0.5892], ["Si", 0.6663, 0.8353, 0.5871], ["Si", 0.4989, 0.9993, 0.5841], ["Si", 0.6624, 0.3303, 0.5861], ["Si", 0.833, 0.6676, 0.5874], ["Si", 0.8297, 0.1701, 0.585], ["C", 0.1689, 0.6678, 0.5738], ["C", 0.3317, 0.9996, 0.5725], ["C", 0.1626, 0.1667, 0.5743], ["C", 0.3334, 0.5009, 0.575], ["C", 0.5011, 0.8336, 0.5724], ["C", 0.4975, 0.3317, 0.5728], ["C", 0.6641, 0.6651, 0.5751], ["C", 0.8305, 0.0019, 0.5729], ["C", 0.6642, 0.1673, 0.5715], ["C", 0.8316, 0.4999, 0.5738], ["C", 0.9982, 0.8355, 0.5734], ["C", 0.9985, 0.337, 0.5736], ["Si", 0.1672, 0.6665, 0.5332], ["Si", 0.3327, 0.9998, 0.5324], ["Si", 0.1657, 0.1667, 0.5334], ["Si", 0.3335, 0.5002, 0.5338], ["Si", 0.5001, 0.8328, 0.5325], ["Si", 0.4996, 0.3334, 0.5328], ["Si", 0.6659, 0.6659, 0.5336], ["Si", 0.8328, 0.0, 0.5327], ["Si", 0.6663, 0.1669, 0.5319], ["Si", 0.8331, 0.5, 0.5331], ["Si", 0.9995, 0.8339, 0.533], ["Si", 0.0001, 0.3346, 0.533], ["C", 0.1667, 0.5, 0.5193], ["C", 0.3333, 0.8333, 0.5193], ["C", 0.1667, 1.0, 0.5193], ["C", 0.3333, 0.3333, 0.5193], ["C", 0.5, 0.6667, 0.5193], ["C", 0.5, 0.1667, 0.5193], ["C", 0.6667, 0.5, 0.5193], ["C", 0.8333, 0.8333, 0.5193], ["C", 0.6667, 1.0, 0.5193], ["C", 0.8333, 0.3333, 0.5193], ["C", 0.0, 0.6667, 0.5193], ["C", 0.0, 0.1667, 0.5193], ["Si", 0.1667, 0.5, 0.4788], ["Si", 0.3333, 0.8333, 0.4788], ["Si", 0.1667, 1.0, 0.4788], ["Si", 0.3333, 0.3333, 0.4788], ["Si", 0.5, 0.6667, 0.4788], ["Si", 0.5, 0.1667, 0.4788], ["Si", 0.6667, 0.5, 0.4788], ["Si", 0.8333, 0.8333, 0.4788], ["Si", 0.6667, 1.0, 0.4788], ["Si", 0.8333, 0.3333, 0.4788], ["Si", 0.0, 0.6667, 0.4788], ["Si", 0.0, 0.1667, 0.4788], ["C", 0.1667, 0.6667, 0.4653], ["C", 0.3333, 0.0, 0.4653], ["C", 0.1667, 0.1667, 0.4653], ["C", 0.3333, 0.5, 0.4653], ["C", 0.5, 0.8333, 0.4653], ["C", 0.5, 0.3333, 0.4653], ["C", 0.6667, 0.6667, 0.4653], ["C", 0.8333, 0.0, 0.4653], ["C", 0.6667, 0.1667, 0.4653], ["C", 0.8333, 0.5, 0.4653], ["C", 0.0, 0.8333, 0.4653], ["C", 0.0, 0.3333, 0.4653], ["Si", 0.1667, 0.6667, 0.4249], ["Si", 0.3333, 0.0, 0.4249], ["Si", 0.1667, 0.1667, 0.4249], ["Si", 0.3333, 0.5, 0.4249], ["Si", 0.5, 0.8333, 0.4249], ["Si", 0.5, 0.3333, 0.4249], ["Si", 0.6667, 0.6667, 0.4249], ["Si", 0.8333, 0.0, 0.4249], ["Si", 0.6667, 0.1667, 0.4249], ["Si", 0.8333, 0.5, 0.4249], ["Si", 0.0, 0.8333, 0.4249], ["Si", 0.0, 0.3333, 0.4249], ["C", 1.0, 0.5, 0.4115], ["C", 0.1667, 0.8333, 0.4115], ["C", 0.0, 0.0, 0.4115], ["C", 0.1667, 0.3333, 0.4115], ["C", 0.3333, 0.6667, 0.4115], ["C", 0.3333, 0.1667, 0.4115], ["C", 0.5, 0.5, 0.4115], ["C", 0.6667, 0.8333, 0.4115], ["C", 0.5, 1.0, 0.4115], ["C", 0.6667, 0.3333, 0.4115], ["C", 0.8333, 0.6667, 0.4115], ["C", 0.8333, 0.1667, 0.4115], ["Si", 1.0, 0.5, 0.371], ["Si", 0.1667, 0.8333, 0.371], ["Si", 0.0, 0.0, 0.371], ["Si", 0.1667, 0.3333, 0.371], ["Si", 0.3333, 0.6667, 0.371], ["Si", 0.3333, 0.1667, 0.371], ["Si", 0.5, 0.5, 0.371], ["Si", 0.6667, 0.8333, 0.371], ["Si", 0.5, 1.0, 0.371], ["Si", 0.6667, 0.3333, 0.371], ["Si", 0.8333, 0.6667, 0.371], ["Si", 0.8333, 0.1667, 0.371], ["C", 0.1667, 0.6667, 0.3575], ["C", 0.3333, 0.0, 0.3575], ["C", 0.1667, 0.1667, 0.3575], ["C", 0.3333, 0.5, 0.3575], ["C", 0.5, 0.8333, 0.3575], ["C", 0.5, 0.3333, 0.3575], ["C", 0.6667, 0.6667, 0.3575], ["C", 0.8333, 0.0, 0.3575], ["C", 0.6667, 0.1667, 0.3575], ["C", 0.8333, 0.5, 0.3575], ["C", 0.0, 0.8333, 0.3575], ["C", 0.0, 0.3333, 0.3575], ["H", 0.1667, 0.6667, 0.3346], ["H", 0.3333, 0.0, 0.3346], ["H", 0.1667, 0.1667, 0.3346], ["H", 0.3333, 0.5, 0.3346], ["H", 0.5, 0.8333, 0.3346], ["H", 0.5, 0.3333, 0.3346], ["H", 0.6667, 0.6667, 0.3346], ["H", 0.8333, 0.0, 0.3346], ["H", 0.6667, 0.1667, 0.3346], ["H", 0.8333, 0.5, 0.3346], ["H", 0.0, 0.8333, 0.3346], ["H", 0.0, 0.3333, 0.3346], ["Si", 0.9986, 0.5036, 0.9996], ["Si", 0.1616, 0.8353, 0.9993], ["Si", 0.0007, 0.0038, 0.0014], ["Si", 0.1715, 0.3425, 0.9993], ["Si", 0.3348, 0.6726, 0.0015], ["Si", 0.3341, 0.1672, 0.9979], ["Si", 0.499, 0.5021, 1.0], ["Si", 0.6639, 0.8365, 0.9995], ["Si", 0.502, 0.0035, 0.0016], ["Si", 0.6659, 0.3309, 0.9998], ["Si", 0.8324, 0.6703, 0.0009], ["Si", 0.8348, 0.1709, 0.0012], ["C", 0.1652, 0.67, 0.013], ["C", 0.3318, 0.001, 0.0125], ["C", 0.1699, 0.1726, 0.0124], ["C", 0.3351, 0.5051, 0.0141], ["C", 0.5008, 0.8373, 0.0147], ["C", 0.4996, 0.3338, 0.0124], ["C", 0.6648, 0.6695, 0.013], ["C", 0.8321, 0.0018, 0.0134], ["C", 0.6673, 0.1685, 0.0147], ["C", 0.8309, 0.5009, 0.0131], ["C", 0.9992, 0.8358, 0.0147], ["C", 0.003, 0.3383, 0.0131], ["Si", 0.1661, 0.6673, 0.0537], ["Si", 0.3326, 0.0002, 0.0535], ["Si", 0.1678, 0.1681, 0.0533], ["Si", 0.3336, 0.5006, 0.0541], ["Si", 0.5004, 0.834, 0.0544], ["Si", 0.4997, 0.333, 0.0533], ["Si", 0.6662, 0.6673, 0.0537], ["Si", 0.8327, 0.9999, 0.0538], ["Si", 0.6668, 0.167, 0.0544], ["Si", 0.8328, 0.4999, 0.0537], ["Si", 0.0001, 0.8336, 0.0543], ["Si", 0.001, 0.3345, 0.0537], ["C", 0.1667, 0.5, 0.0672], ["C", 0.3333, 0.8333, 0.0672], ["C", 0.1667, 1.0, 0.0672], ["C", 0.3333, 0.3333, 0.0672], ["C", 0.5, 0.6667, 0.0672], ["C", 0.5, 0.1667, 0.0672], ["C", 0.6667, 0.5, 0.0672], ["C", 0.8333, 0.8333, 0.0672], ["C", 0.6667, 1.0, 0.0672], ["C", 0.8333, 0.3333, 0.0672], ["C", 0.0, 0.6667, 0.0672], ["C", 0.0, 0.1667, 0.0672], ["Si", 0.1667, 0.5, 0.1078], ["Si", 0.3333, 0.8333, 0.1078], ["Si", 0.1667, 1.0, 0.1078], ["Si", 0.3333, 0.3333, 0.1078], ["Si", 0.5, 0.6667, 0.1078], ["Si", 0.5, 0.1667, 0.1078], ["Si", 0.6667, 0.5, 0.1078], ["Si", 0.8333, 0.8333, 0.1078], ["Si", 0.6667, 1.0, 0.1078], ["Si", 0.8333, 0.3333, 0.1078], ["Si", 0.0, 0.6667, 0.1078], ["Si", 0.0, 0.1667, 0.1078], ["C", 0.1667, 0.6667, 0.1213], ["C", 0.3333, 0.0, 0.1213], ["C", 0.1667, 0.1667, 0.1213], ["C", 0.3333, 0.5, 0.1213], ["C", 0.5, 0.8333, 0.1213], ["C", 0.5, 0.3333, 0.1213], ["C", 0.6667, 0.6667, 0.1213], ["C", 0.8333, 0.0, 0.1213], ["C", 0.6667, 0.1667, 0.1213], ["C", 0.8333, 0.5, 0.1213], ["C", 0.0, 0.8333, 0.1213], ["C", 0.0, 0.3333, 0.1213], ["Si", 0.1667, 0.6667, 0.1617], ["Si", 0.3333, 0.0, 0.1617], ["Si", 0.1667, 0.1667, 0.1617], ["Si", 0.3333, 0.5, 0.1617], ["Si", 0.5, 0.8333, 0.1617], ["Si", 0.5, 0.3333, 0.1617], ["Si", 0.6667, 0.6667, 0.1617], ["Si", 0.8333, 0.0, 0.1617], ["Si", 0.6667, 0.1667, 0.1617], ["Si", 0.8333, 0.5, 0.1617], ["Si", 0.0, 0.8333, 0.1617], ["Si", 0.0, 0.3333, 0.1617], ["C", 1.0, 0.5, 0.175], ["C", 0.1667, 0.8333, 0.175], ["C", 0.0, 0.0, 0.175], ["C", 0.1667, 0.3333, 0.175], ["C", 0.3333, 0.6667, 0.175], ["C", 0.3333, 0.1667, 0.175], ["C", 0.5, 0.5, 0.175], ["C", 0.6667, 0.8333, 0.175], ["C", 0.5, 1.0, 0.175], ["C", 0.6667, 0.3333, 0.175], ["C", 0.8333, 0.6667, 0.175], ["C", 0.8333, 0.1667, 0.175], ["Si", 1.0, 0.5, 0.2156], ["Si", 0.1667, 0.8333, 0.2156], ["Si", 0.0, 0.0, 0.2156], ["Si", 0.1667, 0.3333, 0.2156], ["Si", 0.3333, 0.6667, 0.2156], ["Si", 0.3333, 0.1667, 0.2156], ["Si", 0.5, 0.5, 0.2156], ["Si", 0.6667, 0.8333, 0.2156], ["Si", 0.5, 1.0, 0.2156], ["Si", 0.6667, 0.3333, 0.2156], ["Si", 0.8333, 0.6667, 0.2156], ["Si", 0.8333, 0.1667, 0.2156], ["C", 0.1667, 0.6667, 0.2291], ["C", 0.3333, 0.0, 0.2291], ["C", 0.1667, 0.1667, 0.2291], ["C", 0.3333, 0.5, 0.2291], ["C", 0.5, 0.8333, 0.2291], ["C", 0.5, 0.3333, 0.2291], ["C", 0.6667, 0.6667, 0.2291], ["C", 0.8333, 0.0, 0.2291], ["C", 0.6667, 0.1667, 0.2291], ["C", 0.8333, 0.5, 0.2291], ["C", 0.0, 0.8333, 0.2291], ["C", 0.0, 0.3333, 0.2291], ["H", 0.1667, 0.6667, 0.252], ["H", 0.3333, 0.0, 0.252], ["H", 0.1667, 0.1667, 0.252], ["H", 0.3333, 0.5, 0.252], ["H", 0.5, 0.8333, 0.252], ["H", 0.5, 0.3333, 0.252], ["H", 0.6667, 0.6667, 0.252], ["H", 0.8333, 0.0, 0.252], ["H", 0.6667, 0.1667, 0.252], ["H", 0.8333, 0.5, 0.252], ["H", 0.0, 0.8333, 0.252], ["H", 0.0, 0.3333, 0.252], ["O", 0.2701, 0.6804, 0.8678], ["Ge", 0.4946, 0.818, 0.6487], ["Ge", 0.2661, 0.458, 0.8123], ["O", 0.8126, 0.8439, 0.8214], ["Ge", 0.1823, 0.4832, 0.7125], ["O", 0.508, 0.9993, 0.6192], ["O", 0.2307, 0.022, 0.9048], ["O", 0.4161, 0.596, 0.9175], ["O", 0.3376, 0.2021, 0.7394], ["O", 0.5109, 0.6936, 0.672], ["O", 0.1508, 0.3444, 0.6222], ["Ge", 0.4506, 0.278, 0.8247], ["O", 0.7502, 0.6927, 0.8739], ["O", 0.8294, 0.3497, 0.9181], ["Zr", 0.4482, 0.1237, 0.755], ["Ge", 0.7268, 0.2148, 0.9436], ["Ge", 0.0368, 0.2333, 0.8523], ["O", 0.5764, 0.6076, 0.7289], ["O", 0.0572, 0.5059, 0.7345], ["Zr", 0.1966, 0.8671, 0.7999], ["O", 0.1158, 0.4508, 0.6771], ["O", 0.6148, 0.111, 0.8652], ["O", 0.566, 0.1829, 0.6663], ["O", 0.3373, 0.1574, 0.9629], ["O", 0.2472, 0.2785, 0.6692], ["Ge", 0.8326, 0.9802, 0.6484], ["O", 0.7567, 0.5591, 0.6906], ["O", 0.3478, 0.6897, 0.9666], ["O", 0.933, 0.8769, 0.9173], ["O", 0.3347, 0.6526, 0.7205], ["O", 0.8244, 0.224, 0.7195], ["O", 0.9413, 0.1484, 0.6668], ["O", 0.3659, 0.6951, 0.623], ["Ge", 0.7804, 0.3114, 0.7467], ["O", 0.6866, 0.0693, 0.9196], ["O", 0.8497, 0.6711, 0.6225], ["O", 0.6608, 0.308, 0.9649], ["O", 0.3814, 0.644, 0.8118], ["O", 0.8206, 0.8523, 0.674], ["O", 0.2194, 0.351, 0.7234], ["Ge", 0.7562, 0.1086, 0.8843], ["O", 0.9531, 0.6483, 0.9151], ["Zr", 0.446, 0.2964, 0.6506], ["Ge", 0.51, 0.706, 0.7092], ["Ge", 0.3444, 0.4502, 0.9418], ["O", 0.3779, 0.8627, 0.6692], ["O", 0.875, 0.3996, 0.7774], ["O", 0.0245, 0.7354, 0.6729], ["Ge", 0.344, 0.1724, 0.9255], ["O", 0.0581, 0.8345, 0.8665], ["O", 0.0016, 0.9977, 0.9668], ["O", 0.1417, 0.5286, 0.9161], ["Ge", 0.9722, 0.9621, 0.7407], ["O", 0.4697, 0.3616, 0.6942], ["O", 0.5945, 0.3642, 0.8503], ["Ge", 0.4947, 0.8438, 0.9492], ["O", 0.304, 0.0946, 0.6819], ["O", 0.3156, 0.3147, 0.9176], ["O", 0.666, 0.997, 0.6599], ["O", 0.8388, 0.6863, 0.9661], ["Ge", 0.8828, 0.7469, 0.6899], ["O", 0.4677, 0.1828, 0.7979], ["Ge", 0.0109, 0.6858, 0.6371], ["Ge", 0.3923, 0.7591, 0.8394], ["O", 0.1891, 0.3673, 0.9644], ["O", 0.5214, 0.2263, 0.9111], ["O", 0.9921, 0.5096, 0.9651], ["O", 0.5529, 0.7944, 0.8565], ["O", 0.1619, 0.8316, 0.6209], ["O", 0.2908, 0.9271, 0.7648], ["O", 0.6485, 0.3043, 0.6213], ["Ge", 0.1027, 0.3017, 0.6579], ["O", 0.9043, 0.7856, 0.7271], ["O", 0.0319, 0.9456, 0.7767], ["O", 0.4936, 0.4641, 0.6237], ["O", 0.5145, 0.0041, 0.966], ["O", 0.6209, 0.8852, 0.7194], ["O", 0.1555, 0.4191, 0.7826], ["Ge", 0.9171, 0.753, 0.8911], ["O", 0.0791, 0.0651, 0.7131], ["O", 0.9744, 0.1477, 0.8184], ["O", 0.1391, 0.8358, 0.9641], ["O", 0.8107, 0.9847, 0.8742], ["Ge", 0.984, 0.8413, 0.9502], ["O", 0.6692, 0.845, 0.6226], ["Ge", 0.1721, 0.0269, 0.8678], ["O", 0.8522, 0.0159, 0.7546], ["Ge", 0.6152, 0.4779, 0.7151], ["O", 0.8178, 0.1768, 0.6202], ["O", 0.0033, 0.5257, 0.6233], ["O", 0.362, 0.1415, 0.8557], ["Ge", 0.5375, 0.2152, 0.8741], ["O", 0.4121, 0.8398, 0.9167], ["Ge", 0.9774, 0.9907, 0.8092], ["Ge", 0.7251, 0.0468, 0.7359], ["O", 0.3297, 0.1564, 0.6209], ["O", 0.6506, 0.3683, 0.7402], ["O", 0.4933, 0.048, 0.7191], ["Ge", 0.9808, 0.5109, 0.928], ["O", 0.6456, 0.8386, 0.9642], ["O", 0.8363, 0.1806, 0.9666], ["O", 0.9168, 0.2623, 0.8729], ["O", 0.1101, 0.1488, 0.8728], ["Ge", 0.0628, 0.5095, 0.7721], ["Ge", 0.2593, 0.219, 0.707], ["Ge", 0.421, 0.0257, 0.6854], ["O", 0.4915, 0.4979, 0.965], ["Ge", 0.6552, 0.1449, 0.6381], ["O", 0.1361, 0.0042, 0.8259], ["Ge", 0.7271, 0.8231, 0.8547], ["Ge", 0.3082, 0.6622, 0.9028], ["O", 0.0997, 0.658, 0.7932], ["O", 0.6612, 0.1291, 0.7624], ["O", 0.353, 0.8862, 0.8262], ["O", 0.1688, 0.4104, 0.8444], ["O", 0.3713, 0.3746, 0.8133], ["O", 0.9689, 0.998, 0.6226]]}, "structure_after_r2scan": {"lattice_angstrom": [[9.228, 5.328, 0.0], [-9.228, 5.328, 0.0], [0.0, 0.0, 46.721]], "sites_fractional": [["Si", 0.0018, 0.5038, 0.5875], ["Si", 0.1683, 0.8348, 0.5855], ["Si", 0.9943, 0.9994, 0.5875], ["Si", 0.1649, 0.3346, 0.5877], ["Si", 0.3403, 0.6711, 0.588], ["Si", 0.3317, 0.1639, 0.5861], ["Si", 0.4992, 0.4936, 0.5886], ["Si", 0.667, 0.834, 0.5866], ["Si", 0.5008, 0.9985, 0.5839], ["Si", 0.6641, 0.3298, 0.5857], ["Si", 0.8348, 0.667, 0.5871], ["Si", 0.8323, 0.1698, 0.5846], ["C", 0.1701, 0.6673, 0.5736], ["C", 0.3336, 0.9994, 0.5725], ["C", 0.164, 0.1662, 0.5744], ["C", 0.3346, 0.5001, 0.5749], ["C", 0.5019, 0.8329, 0.5722], ["C", 0.4988, 0.3311, 0.5727], ["C", 0.666, 0.6649, 0.5749], ["C", 0.8316, 0.0011, 0.5728], ["C", 0.666, 0.1667, 0.5714], ["C", 0.8326, 0.4991, 0.5737], ["C", 0.9996, 0.835, 0.5732], ["C", 0.0007, 0.3365, 0.5735], ["Si", 0.1675, 0.6663, 0.5331], ["Si", 0.3331, 0.9998, 0.5323], ["Si", 0.1659, 0.1665, 0.5333], ["Si", 0.3337, 0.5, 0.5337], ["Si", 0.5002, 0.8327, 0.5324], ["Si", 0.4997, 0.3332, 0.5327], ["Si", 0.6663, 0.6659, 0.5335], ["Si", 0.8329, 0.9999, 0.5326], ["Si", 0.6665, 0.1668, 0.5318], ["Si", 0.8332, 0.4998, 0.533], ["Si", 0.9997, 0.8338, 0.5329], ["Si", 0.0005, 0.3345, 0.5329], ["C", 0.1667, 0.5, 0.5193], ["C", 0.3333, 0.8333, 0.5193], ["C", 0.1667, 1.0, 0.5193], ["C", 0.3333, 0.3333, 0.5193], ["C", 0.5, 0.6667, 0.5193], ["C", 0.5, 0.1667, 0.5193], ["C", 0.6667, 0.5, 0.5193], ["C", 0.8333, 0.8333, 0.5193], ["C", 0.6667, 1.0, 0.5193], ["C", 0.8333, 0.3333, 0.5193], ["C", 0.0, 0.6667, 0.5193], ["C", 0.0, 0.1667, 0.5193], ["Si", 0.1667, 0.5, 0.4788], ["Si", 0.3333, 0.8333, 0.4788], ["Si", 0.1667, 1.0, 0.4788], ["Si", 0.3333, 0.3333, 0.4788], ["Si", 0.5, 0.6667, 0.4788], ["Si", 0.5, 0.1667, 0.4788], ["Si", 0.6667, 0.5, 0.4788], ["Si", 0.8333, 0.8333, 0.4788], ["Si", 0.6667, 1.0, 0.4788], ["Si", 0.8333, 0.3333, 0.4788], ["Si", 0.0, 0.6667, 0.4788], ["Si", 0.0, 0.1667, 0.4788], ["C", 0.1667, 0.6667, 0.4653], ["C", 0.3333, 0.0, 0.4653], ["C", 0.1667, 0.1667, 0.4653], ["C", 0.3333, 0.5, 0.4653], ["C", 0.5, 0.8333, 0.4653], ["C", 0.5, 0.3333, 0.4653], ["C", 0.6667, 0.6667, 0.4653], ["C", 0.8333, 0.0, 0.4653], ["C", 0.6667, 0.1667, 0.4653], ["C", 0.8333, 0.5, 0.4653], ["C", 0.0, 0.8333, 0.4653], ["C", 0.0, 0.3333, 0.4653], ["Si", 0.1667, 0.6667, 0.4249], ["Si", 0.3333, 0.0, 0.4249], ["Si", 0.1667, 0.1667, 0.4249], ["Si", 0.3333, 0.5, 0.4249], ["Si", 0.5, 0.8333, 0.4249], ["Si", 0.5, 0.3333, 0.4249], ["Si", 0.6667, 0.6667, 0.4249], ["Si", 0.8333, 0.0, 0.4249], ["Si", 0.6667, 0.1667, 0.4249], ["Si", 0.8333, 0.5, 0.4249], ["Si", 0.0, 0.8333, 0.4249], ["Si", 0.0, 0.3333, 0.4249], ["C", 1.0, 0.5, 0.4115], ["C", 0.1667, 0.8333, 0.4115], ["C", 0.0, 0.0, 0.4115], ["C", 0.1667, 0.3333, 0.4115], ["C", 0.3333, 0.6667, 0.4115], ["C", 0.3333, 0.1667, 0.4115], ["C", 0.5, 0.5, 0.4115], ["C", 0.6667, 0.8333, 0.4115], ["C", 0.5, 1.0, 0.4115], ["C", 0.6667, 0.3333, 0.4115], ["C", 0.8333, 0.6667, 0.4115], ["C", 0.8333, 0.1667, 0.4115], ["Si", 1.0, 0.5, 0.371], ["Si", 0.1667, 0.8333, 0.371], ["Si", 0.0, 0.0, 0.371], ["Si", 0.1667, 0.3333, 0.371], ["Si", 0.3333, 0.6667, 0.371], ["Si", 0.3333, 0.1667, 0.371], ["Si", 0.5, 0.5, 0.371], ["Si", 0.6667, 0.8333, 0.371], ["Si", 0.5, 1.0, 0.371], ["Si", 0.6667, 0.3333, 0.371], ["Si", 0.8333, 0.6667, 0.371], ["Si", 0.8333, 0.1667, 0.371], ["C", 0.1667, 0.6667, 0.3575], ["C", 0.3333, 0.0, 0.3575], ["C", 0.1667, 0.1667, 0.3575], ["C", 0.3333, 0.5, 0.3575], ["C", 0.5, 0.8333, 0.3575], ["C", 0.5, 0.3333, 0.3575], ["C", 0.6667, 0.6667, 0.3575], ["C", 0.8333, 0.0, 0.3575], ["C", 0.6667, 0.1667, 0.3575], ["C", 0.8333, 0.5, 0.3575], ["C", 0.0, 0.8333, 0.3575], ["C", 0.0, 0.3333, 0.3575], ["H", 0.1667, 0.6667, 0.3346], ["H", 0.3333, 0.0, 0.3346], ["H", 0.1667, 0.1667, 0.3346], ["H", 0.3333, 0.5, 0.3346], ["H", 0.5, 0.8333, 0.3346], ["H", 0.5, 0.3333, 0.3346], ["H", 0.6667, 0.6667, 0.3346], ["H", 0.8333, 0.0, 0.3346], ["H", 0.6667, 0.1667, 0.3346], ["H", 0.8333, 0.5, 0.3346], ["H", 0.0, 0.8333, 0.3346], ["H", 0.0, 0.3333, 0.3346], ["Si", 0.9976, 0.499, 0.9992], ["Si", 0.1617, 0.8316, 0.9995], ["Si", 0.0002, 0.0017, 0.0012], ["Si", 0.171, 0.3386, 0.999], ["Si", 0.3347, 0.6707, 0.0006], ["Si", 0.3344, 0.1641, 0.9988], ["Si", 0.4987, 0.4985, 0.9998], ["Si", 0.6637, 0.8325, 0.9994], ["Si", 0.5027, 0.0013, 0.0015], ["Si", 0.6658, 0.3281, 0.9996], ["Si", 0.8318, 0.667, 0.0009], ["Si", 0.8349, 0.1666, 0.0017], ["C", 0.1646, 0.6662, 0.0126], ["C", 0.3325, 0.9977, 0.0125], ["C", 0.1695, 0.1697, 0.0124], ["C", 0.3348, 0.503, 0.0134], ["C", 0.5007, 0.835, 0.0143], ["C", 0.4999, 0.3315, 0.0125], ["C", 0.6644, 0.666, 0.0129], ["C", 0.832, 0.9981, 0.0135], ["C", 0.6672, 0.166, 0.0146], ["C", 0.831, 0.4983, 0.0128], ["C", 0.9992, 0.8339, 0.0145], ["C", 0.0028, 0.3351, 0.0129], ["Si", 0.166, 0.6665, 0.0535], ["Si", 0.3328, 0.9993, 0.0536], ["Si", 0.1676, 0.1676, 0.0534], ["Si", 0.3334, 0.5004, 0.0538], ["Si", 0.5004, 0.8337, 0.0543], ["Si", 0.5, 0.3328, 0.0534], ["Si", 0.666, 0.6666, 0.0537], ["Si", 0.8326, 0.999, 0.054], ["Si", 0.6665, 0.1665, 0.0544], ["Si", 0.8327, 0.4993, 0.0536], ["Si", 1.0, 0.8333, 0.0542], ["Si", 0.0011, 0.3341, 0.0536], ["C", 0.1667, 0.5, 0.0672], ["C", 0.3333, 0.8333, 0.0672], ["C", 0.1667, 1.0, 0.0672], ["C", 0.3333, 0.3333, 0.0672], ["C", 0.5, 0.6667, 0.0672], ["C", 0.5, 0.1667, 0.0672], ["C", 0.6667, 0.5, 0.0672], ["C", 0.8333, 0.8333, 0.0672], ["C", 0.6667, 1.0, 0.0672], ["C", 0.8333, 0.3333, 0.0672], ["C", 0.0, 0.6667, 0.0672], ["C", 0.0, 0.1667, 0.0672], ["Si", 0.1667, 0.5, 0.1078], ["Si", 0.3333, 0.8333, 0.1078], ["Si", 0.1667, 1.0, 0.1078], ["Si", 0.3333, 0.3333, 0.1078], ["Si", 0.5, 0.6667, 0.1078], ["Si", 0.5, 0.1667, 0.1078], ["Si", 0.6667, 0.5, 0.1078], ["Si", 0.8333, 0.8333, 0.1078], ["Si", 0.6667, 1.0, 0.1078], ["Si", 0.8333, 0.3333, 0.1078], ["Si", 0.0, 0.6667, 0.1078], ["Si", 0.0, 0.1667, 0.1078], ["C", 0.1667, 0.6667, 0.1213], ["C", 0.3333, 0.0, 0.1213], ["C", 0.1667, 0.1667, 0.1213], ["C", 0.3333, 0.5, 0.1213], ["C", 0.5, 0.8333, 0.1213], ["C", 0.5, 0.3333, 0.1213], ["C", 0.6667, 0.6667, 0.1213], ["C", 0.8333, 0.0, 0.1213], ["C", 0.6667, 0.1667, 0.1213], ["C", 0.8333, 0.5, 0.1213], ["C", 0.0, 0.8333, 0.1213], ["C", 0.0, 0.3333, 0.1213], ["Si", 0.1667, 0.6667, 0.1617], ["Si", 0.3333, 0.0, 0.1617], ["Si", 0.1667, 0.1667, 0.1617], ["Si", 0.3333, 0.5, 0.1617], ["Si", 0.5, 0.8333, 0.1617], ["Si", 0.5, 0.3333, 0.1617], ["Si", 0.6667, 0.6667, 0.1617], ["Si", 0.8333, 0.0, 0.1617], ["Si", 0.6667, 0.1667, 0.1617], ["Si", 0.8333, 0.5, 0.1617], ["Si", 0.0, 0.8333, 0.1617], ["Si", 0.0, 0.3333, 0.1617], ["C", 1.0, 0.5, 0.175], ["C", 0.1667, 0.8333, 0.175], ["C", 0.0, 0.0, 0.175], ["C", 0.1667, 0.3333, 0.175], ["C", 0.3333, 0.6667, 0.175], ["C", 0.3333, 0.1667, 0.175], ["C", 0.5, 0.5, 0.175], ["C", 0.6667, 0.8333, 0.175], ["C", 0.5, 1.0, 0.175], ["C", 0.6667, 0.3333, 0.175], ["C", 0.8333, 0.6667, 0.175], ["C", 0.8333, 0.1667, 0.175], ["Si", 1.0, 0.5, 0.2156], ["Si", 0.1667, 0.8333, 0.2156], ["Si", 0.0, 0.0, 0.2156], ["Si", 0.1667, 0.3333, 0.2156], ["Si", 0.3333, 0.6667, 0.2156], ["Si", 0.3333, 0.1667, 0.2156], ["Si", 0.5, 0.5, 0.2156], ["Si", 0.6667, 0.8333, 0.2156], ["Si", 0.5, 1.0, 0.2156], ["Si", 0.6667, 0.3333, 0.2156], ["Si", 0.8333, 0.6667, 0.2156], ["Si", 0.8333, 0.1667, 0.2156], ["C", 0.1667, 0.6667, 0.2291], ["C", 0.3333, 0.0, 0.2291], ["C", 0.1667, 0.1667, 0.2291], ["C", 0.3333, 0.5, 0.2291], ["C", 0.5, 0.8333, 0.2291], ["C", 0.5, 0.3333, 0.2291], ["C", 0.6667, 0.6667, 0.2291], ["C", 0.8333, 0.0, 0.2291], ["C", 0.6667, 0.1667, 0.2291], ["C", 0.8333, 0.5, 0.2291], ["C", 0.0, 0.8333, 0.2291], ["C", 0.0, 0.3333, 0.2291], ["H", 0.1667, 0.6667, 0.252], ["H", 0.3333, 0.0, 0.252], ["H", 0.1667, 0.1667, 0.252], ["H", 0.3333, 0.5, 0.252], ["H", 0.5, 0.8333, 0.252], ["H", 0.5, 0.3333, 0.252], ["H", 0.6667, 0.6667, 0.252], ["H", 0.8333, 0.0, 0.252], ["H", 0.6667, 0.1667, 0.252], ["H", 0.8333, 0.5, 0.252], ["H", 0.0, 0.8333, 0.252], ["H", 0.0, 0.3333, 0.252], ["O", 0.2743, 0.6576, 0.8661], ["Ge", 0.5048, 0.8154, 0.6472], ["Ge", 0.2605, 0.4131, 0.8144], ["O", 0.8186, 0.826, 0.8211], ["Ge", 0.2054, 0.4821, 0.7133], ["O", 0.5152, 0.9984, 0.6191], ["O", 0.2381, 0.9956, 0.9087], ["O", 0.4007, 0.5709, 0.9166], ["O", 0.3499, 0.1884, 0.7391], ["O", 0.5224, 0.6932, 0.6712], ["O", 0.1556, 0.3439, 0.6223], ["Ge", 0.427, 0.2207, 0.8261], ["O", 0.7595, 0.6701, 0.8721], ["O", 0.8221, 0.3013, 0.9191], ["Zr", 0.4521, 0.1011, 0.7539], ["Ge", 0.7045, 0.1802, 0.9459], ["Ge", 0.0474, 0.1991, 0.8565], ["O", 0.5921, 0.6085, 0.7277], ["O", 0.0809, 0.4965, 0.7366], ["Zr", 0.2355, 0.8633, 0.7999], ["O", 0.1316, 0.4481, 0.6785], ["O", 0.6378, 0.1008, 0.8667], ["O", 0.5733, 0.1795, 0.666], ["O", 0.3398, 0.1518, 0.9639], ["O", 0.2591, 0.2758, 0.6689], ["Ge", 0.8406, 0.9809, 0.6487], ["O", 0.7708, 0.5587, 0.6909], ["O", 0.3496, 0.6932, 0.9658], ["O", 0.9414, 0.8516, 0.9166], ["O", 0.3534, 0.6557, 0.7205], ["O", 0.837, 0.2248, 0.7204], ["O", 0.9524, 0.149, 0.6668], ["O", 0.3691, 0.6922, 0.6226], ["Ge", 0.7889, 0.3099, 0.7474], ["O", 0.6756, 0.0314, 0.9217], ["O", 0.8529, 0.67, 0.6223], ["O", 0.6618, 0.3012, 0.9647], ["O", 0.3907, 0.5953, 0.8132], ["O", 0.8295, 0.8508, 0.6739], ["O", 0.2549, 0.3581, 0.7237], ["Ge", 0.7674, 0.0878, 0.8882], ["O", 0.8892, 0.5732, 0.9131], ["Zr", 0.4579, 0.2983, 0.6491], ["Ge", 0.5271, 0.7089, 0.7083], ["Ge", 0.3431, 0.4312, 0.9416], ["O", 0.3888, 0.8592, 0.6685], ["O", 0.8856, 0.4051, 0.7771], ["O", 0.0332, 0.7355, 0.6722], ["Ge", 0.3486, 0.155, 0.9268], ["O", 0.0711, 0.7921, 0.8715], ["O", 0.001, 0.9957, 0.9662], ["O", 0.1252, 0.5172, 0.9132], ["Ge", 0.9893, 0.9639, 0.7414], ["O", 0.4837, 0.3551, 0.6938], ["O", 0.5789, 0.322, 0.8489], ["Ge", 0.5004, 0.8402, 0.9474], ["O", 0.3089, 0.0858, 0.6822], ["O", 0.3238, 0.2977, 0.9174], ["O", 0.6767, 0.9973, 0.6594], ["O", 0.8389, 0.6828, 0.966], ["Ge", 0.8941, 0.7477, 0.6899], ["O", 0.426, 0.1093, 0.7998], ["Ge", 0.0147, 0.685, 0.6365], ["Ge", 0.4026, 0.7211, 0.8386], ["O", 0.1872, 0.3567, 0.9636], ["O", 0.5251, 0.2019, 0.9122], ["O", 0.9915, 0.5008, 0.9644], ["O", 0.558, 0.7583, 0.8574], ["O", 0.1647, 0.8314, 0.6205], ["O", 0.2944, 0.9022, 0.7613], ["O", 0.6497, 0.3022, 0.621], ["Ge", 0.1151, 0.3007, 0.6581], ["O", 0.922, 0.7898, 0.7268], ["O", 0.0493, 0.9433, 0.7769], ["O", 0.4995, 0.4648, 0.6231], ["O", 0.5218, 0.0052, 0.9648], ["O", 0.6424, 0.8875, 0.7189], ["O", 0.1417, 0.3848, 0.7866], ["Ge", 0.9131, 0.7153, 0.8923], ["O", 0.0906, 0.0731, 0.7139], ["O", 0.994, 0.1249, 0.8216], ["O", 0.1403, 0.8314, 0.9641], ["O", 0.8143, 0.9617, 0.8749], ["Ge", 0.9862, 0.8386, 0.9514], ["O", 0.6691, 0.8413, 0.6223], ["Ge", 0.1749, 0.9831, 0.8717], ["O", 0.8678, 0.0166, 0.7552], ["Ge", 0.627, 0.4751, 0.7147], ["O", 0.8242, 0.1792, 0.6199], ["O", 0.0057, 0.5244, 0.623], ["O", 0.3618, 0.0901, 0.858], ["Ge", 0.5425, 0.1866, 0.8752], ["O", 0.4085, 0.822, 0.9151], ["Ge", 0.9911, 0.9667, 0.8107], ["Ge", 0.742, 0.0471, 0.7363], ["O", 0.3339, 0.1568, 0.6208], ["O", 0.6602, 0.3657, 0.7402], ["O", 0.5066, 0.043, 0.7179], ["Ge", 0.9612, 0.4744, 0.928], ["O", 0.6449, 0.8297, 0.9639], ["O", 0.8328, 0.1675, 0.9672], ["O", 0.9348, 0.2355, 0.8777], ["O", 0.1156, 0.1068, 0.8756], ["Ge", 0.0762, 0.4976, 0.7741], ["Ge", 0.2761, 0.2151, 0.7065], ["Ge", 0.4293, 0.0212, 0.6845], ["O", 0.4914, 0.4904, 0.9647], ["Ge", 0.6627, 0.1441, 0.6378], ["O", 0.1357, 0.958, 0.8286], ["Ge", 0.7355, 0.8022, 0.8547], ["Ge", 0.2986, 0.6432, 0.9022], ["O", 0.129, 0.6496, 0.795], ["O", 0.6717, 0.1262, 0.7627], ["O", 0.3925, 0.86, 0.8225], ["O", 0.1869, 0.3743, 0.8488], ["O", 0.3447, 0.3076, 0.8109], ["O", 0.9703, 0.9959, 0.6223]]}, "definitions": "The barrier for holes is the channel's valence edge less the insulator's, and that for electrons is the insulator's conduction edge less the channel's. By our own rule, the glass's valence edge passes over one filled level for every 20 anions, which in oxides usually puts it 0.2 to 0.7 eV under the highest, and with nitrogen can put it further. Its conduction edge passes over up to as many empty levels that are spread over fewer than ten atoms.", "run_times": ["r²SCAN and HSE06 on the channel's crystal (8 atoms): 8 s on 16 vCPUs (Intel Xeon).", "melt, quench and vibrations of the glass with PET-MAD, 6 runs (114 atoms): 2,086 to 2,244 s each on 4 vCPUs (AMD EPYC).", "r²SCAN relaxation of the glass in the DFT code, 6 runs (114 atoms): 181 to 609 s each on 16 vCPUs (AMD EPYC, Intel Xeon).", "levels of the glass in the DFT code, once with HSE06 and twice with dielectric-dependent PBE0, 6 runs (114 atoms): 412 to 1,887 s each on 16 vCPUs (AMD EPYC, Intel Xeon).", "melt and quench of the insulator on the channel with PET-MAD, 10 runs (285 atoms): 617 to 4,055 s each on 16 vCPUs (AMD EPYC, Intel Xeon).", "r²SCAN relaxation of the stack in the DFT code, 10 runs (381 atoms): 232 to 608 s each on 16 vCPUs (Intel Xeon)."]}